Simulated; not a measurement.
{"formula": "K2Cr2AsSe6", "space_group": "C2/m", "property": "magnetic ground state among collinear orders", "method": {"name": "r²SCAN+rVV10", "program": "dft", "known_error": "On insulators without a U in our tests, it told rightly whether a magnet has a net moment or is an antiferromagnet in 124 of 135, missed measured ordered moments by 0.4 μB on average, and gave an order to 9 of 22 that really have none. Its competing phases and elements may have used any of our builds. Put on one zero, their energies agreed within 0.13 meV per atom in nine of ten, but about one magnetic run in fifty ended in another state."}, "notes": ["The moments are spins alone, and a site's is that within a sphere whose radius is about 0.4 of its atom's shortest bond.", "A label such as Se1 counts that element's sites, in the structure's order.", "Without a U, the gap in r²SCAN+rVV10 of a compound with moments on an open d shell can be several times too narrow."], "caution": "Some of these results are doubtful; see the notes after them.", "structure": {"cell": {"a": 6.457, "b": 11.226, "c": 7.914, "beta": 105.44}, "sites": [["K", "4g", 0, 0.1645, 0], ["Cr", "4h", 0, 0.3326, 0.5], ["As", "2c", 0, 0, 0.5], ["Se", "4i", 0.2851, 0, 0.3181], ["Se", "8j", 0.2309, 0.1703, 0.6811]], "relaxed_in": "r²SCAN+rVV10", "starting_structure": "a calculated one from the Alexandria database"}, "values": {"magnetic_order": "ferromagnetic", "kind_of_order_is_decided_in_this_method": false, "net_moment_μB_per_formula_unit": 5.0, "magnetisation_T": 0.21, "site_moments_μB": {"Cr": 2.81, "Se1": -0.14, "Se2": -0.13}, "list_of_orders": [{"order": "parallel spins", "energy_meV_per_magnetic_atom": 0}, {"order": "spins opposed in none of the Cr–Cr pairs at 3.72 Å and half at 7.91 Å", "energy_meV_per_magnetic_atom": 0.1}, {"order": "spins opposed in none of the Cr–Cr pairs at 3.72 Å and all at 7.91 Å", "energy_meV_per_magnetic_atom": 0.2}, {"order": "spins opposed in all of the Cr–Cr pairs at 3.72 Å and all at 7.91 Å", "energy_meV_per_magnetic_atom": 117}]}, "ground_state": {"method": "r²SCAN+rVV10", "program": "dft", "energy_above_hull_meV_per_atom": 13}, "notes_on_the_results": {"notes": ["By their coarse meshes of k-points, the list's energies can be several meV off.", "The magnetic order is undecided, since the lowest states are too close to rank with confidence. One of them has opposed spins and no net moment, and the values are for another.", "This is the lowest state found from 14 collinear starts. The list's distances and energies, per Cr, are from rougher runs with fewer k-points, on the structure relaxed from parallel spins. With the full k-points, and relaxed only where that promised a gain, the best other state of short period (spins opposed in none of the pairs at 3.72 Å and all at 7.91 Å) lies 0.2 meV per Cr higher. An order that turns over less often, as with two layers up and two down, or unevenly, as with one spin in four, lies closer to parallel spins, at +0.1 meV per Cr with the full k-points, but isn't counted as the best other state. The list leaves out further states, from +117 up."]}}